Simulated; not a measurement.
{"formula": "As2Se2S", "space_group": "C2/m", "property": "Seebeck coefficient against doping and temperature", "of": {"carriers": "electrons"}, "method": {"name": "Boltzmann equation at a constant relaxation time, on HSE06's bands with spin–orbit coupling, as our own script fitted them to its levels and r²SCAN's", "program": "The DFT code and BoltzTraP2 26.3.1", "known_error": "In our tests on 16 doped crystals with gaps under 1 eV in r²SCAN, it missed 66 measured coefficients by 20 μV/K in the median, and nine in ten by under 70. Our checks add no k-points between the lines that a note describes, so a value can occasionally be off by several times what they show, above all where many bands cross near an edge, as in a supercell."}, "notes": ["Each mass is that of one parabolic band with as many electrons and the same conductivity or Seebeck coefficient.", "While one sign of carrier conducts, the coefficient depends on how the relaxation time changes with energy, and not on its length. The second set of values has scattering in proportion to the density of states, which in doped crystals missed measurements by more, nearly always falling short, and sometimes had the wrong sign.", "Doping only moves the Fermi level in the static crystal's bands, which is crude at 10²¹ per cm³. Phonon drag and polarons are left out, and whether the crystal can be so doped or so heated isn't calculated."], "caution": "Some of these results are doubtful; see the notes after them.", "values": {"net_doping_per_cm3": [1e+18, 1e+19, 1e+20, 1e+21], "seebeck_coefficient_microvolt_per_K": {"300 K": [-349, -176, -73, -27], "600 K": [-477, -287, -135, -58], "900 K": [-555, -362, -189, -88]}, "seebeck_coefficient_with_scattering_by_density_of_states_microvolt_per_K": {"300 K": [-278, -104, -16, 13], "600 K": [-378, -189, -48, 23], "900 K": [-448, -254, -87, 15]}, "seebeck_coefficient_by_axis_microvolt_per_K": {"best conducting": {"300 K": [-356, -183, -79, -16], "600 K": [-488, -297, -142, -39], "900 K": [-562, -368, -191, -66]}, "second": {"300 K": [-342, -168, -60, -56], "600 K": [-459, -268, -111, -94], "900 K": [-534, -341, -171, -121]}, "third": {"300 K": [-319, -138, -43, -74], "600 K": [-432, -245, -138, -140], "900 K": [-567, -383, -256, -175]}}, "conductivity_over_relaxation_time_1e18_per_ohm_m_s": {"300 K": [0.13, 1.2, 10, 47], "600 K": [0.11, 1.1, 9.2, 46], "900 K": [0.091, 0.89, 7.8, 44]}, "conductivity_over_relaxation_time_by_axis_1e18_per_ohm_m_s": {"best conducting": {"300 K": [0.24, 2.4, 22, 100], "600 K": [0.22, 2.2, 20, 100], "900 K": [0.19, 1.9, 17, 92]}, "second": {"300 K": [0.11, 1.1, 8.1, 25], "600 K": [0.091, 0.87, 6.6, 27], "900 K": [0.068, 0.66, 5.3, 28]}, "third": {"300 K": [0.025, 0.22, 0.88, 11], "600 K": [0.016, 0.14, 0.87, 12], "900 K": [0.012, 0.11, 0.94, 12]}}, "undoped_seebeck_coefficient_microvolt_per_K": {"600 K": -569, "900 K": -398}, "undoped_seebeck_coefficient_with_scattering_by_density_of_states_microvolt_per_K": {"600 K": -946, "900 K": -634}, "undoped_seebeck_coefficient_by_axis_microvolt_per_K": {"best conducting": {"600 K": -783, "900 K": -533}, "second": {"600 K": -307, "900 K": -217}, "third": {"600 K": 72, "900 K": 112}}, "undoped_conductivity_over_relaxation_time_1e18_per_ohm_m_s": {"600 K": 6.5e-05, "900 K": 0.0058}, "undoped_conductivity_over_relaxation_time_by_axis_1e18_per_ohm_m_s": {"best conducting": {"600 K": 0.00012, "900 K": 0.011}, "second": {"600 K": 6.2e-05, "900 K": 0.005}, "third": {"600 K": 1.4e-05, "900 K": 0.0012}}, "undoped_carriers_of_each_sign_per_cm3": {"600 K": 450000000000000.0, "900 K": 4.9e+16}, "fermi_level_above_the_conduction_band_bottom_eV": {"300 K": [-0.03, 0.04, 0.18, 0.46], "600 K": [-0.14, -0.01, 0.15, 0.44], "900 K": [-0.28, -0.1, 0.11, 0.41]}, "conductivity_mass_in_electron_masses": {"300 K": [0.22, 0.23, 0.27, 0.6], "600 K": [0.26, 0.26, 0.31, 0.61], "900 K": [0.31, 0.32, 0.36, 0.64]}, "seebeck_mass_in_electron_masses": {"300 K": [0.32, 0.36, 0.54, 0.91], "600 K": [0.44, 0.46, 0.57, 0.99], "900 K": [0.54, 0.55, 0.63, 1.0]}, "highest_power_factor_over_relaxation_time_1e10_W_per_m_K2_s": {"300 K": 5.5, "600 K": 17, "900 K": 34}, "doping_at_that_power_factor_per_cm3": {"300 K": 8e+19, "600 K": 1e+20, "900 K": 1e+21}, "seebeck_coefficient_at_that_power_factor_microvolt_per_K": {"300 K": -82, "600 K": -123, "900 K": -88}, "with_a_coefficient_of_at_least_100_microvolt_per_K": {"highest_power_factor_over_relaxation_time_1e10_W_per_m_K2_s": {"300 K": 5.4, "900 K": 31}, "doping_at_that_power_factor_per_cm3": {"300 K": 5e+19, "900 K": 6e+20}, "seebeck_coefficient_at_that_power_factor_microvolt_per_K": {"300 K": -101, "900 K": -101}}, "gap_of_these_bands_eV": 1.18}, "structure": {"cell": {"a": 20.328, "b": 3.684, "c": 6.697, "beta": 108.7}, "sites": [["As", "4i", 0.1452, 0, 0.3189], ["As", "4i", 0.3272, 0, 0.1258], ["Se", "4i", 0.0879, 0, 0.9375], ["Se", "4i", 0.4243, 0, 0.597], ["S", "4i", 0.2545, 0, 0.7811]], "relaxed_in": "r²SCAN+rVV10", "starting_structure": "a calculated one from the Alexandria database"}, "ground_state": {"method": "r²SCAN+rVV10", "program": "dft", "energy_above_hull_meV_per_atom": 39, "magnetic_order": "none"}, "notes_on_the_results": {"notes": ["The bands are r²SCAN's, corrected by a fit to HSE06's own levels at 36 k-points. Near the edges the fit misses a point that is left out of it by about 5 meV, on average.", "The bands have a gap of 1.18 eV, against a gap of 0.86 eV in r²SCAN with spin–orbit coupling.", "Within 0.3 eV of their bottom, the conduction bands have minima at Γ (one valley).", "The sums count the calculated bands' states within 1.2 eV of the band edges, with BoltzTraP2's limit on the Fermi function's argument (fd._FD_XMAX) set to 60. For the second set, our script finds the mean squared velocity at each energy in bins of 0.005 meV, on up to eight randomly shifted k-meshes.", "BoltzTraP2 interpolated the bands from 2,116 k-points that symmetry leaves distinct, and misses further points near the edges by about 1 meV. The crystal's lattice planes lie up to 9.6 Å apart, so each k-point near a band edge was put on a line of 16 across the zone, at right angles to those planes. As a check, the sums were repeated with lines of half as many, and with a Fourier series that is smoother from one line to the next, each time with other random shifts. That changes the given tables of Seebeck coefficients and conductivities by 2% or less, with a coefficient's size taken as at least 86 μV/K and at most 500.", "The undoped values hang on the gap, and the coefficient above all on the assumption that electrons and holes have the same relaxation time. At 600 and 900 K they hold only for a perfect crystal, since a real one's defects can outnumber so few carriers. At 300 K so few carriers cross the gap that they aren't given.", "The values without an axis are for grains of all orientations side by side. In so low a symmetry the axes are the conductivity's principal ones, which are found anew at each doping and temperature. It can conduct under 5% as well along the third as it does at best, so the coefficient there is of little use, and a few carriers of the other sign can set it.", "The highest power factor is sought among the dopings of 10¹⁷ to 10²¹ per cm³ that give the coefficient the carriers' own sign, and leave the Fermi level within 0.5 eV of the gap. At 900 K it is still rising at one of those limits. At 300 and 900 K its coefficient is under 100 μV/K in size, so the carriers' own conduction of heat would leave a poor thermoelectric.", "The remaining notes are on the crystal's structure and ground state.", "The crystal's relaxation moved far from the starting structure.", "Another structure of this formula, one from our own calculations in space group P1, whose strongest bonds, judged by their lengths, form layers, lies 38 meV per atom below the crystal.", "At its size, the gap in r²SCAN+rVV10 is typically 20 to 40% too narrow, by our tests, and can be under half the real one."]}, "run_times": {"this_property": ["r²SCAN single point, 2 runs (10 atoms): 7 s (36 k-points) and 19 s (160 k-points) on 4 vCPUs (AMD EPYC).", "r²SCAN single point with band energies (10 atoms, 135 k-points, bands at 138 k-points): 9 s on 16 vCPUs (AMD EPYC).", "r²SCAN single point with band energies, 2 runs (10 atoms, 135 k-points): 11 s (bands at 16 k-points) and 13 s (bands at 15 k-points) on 4 vCPUs (AMD EPYC).", "r²SCAN+SOC single point with band energies, 10 runs (10 atoms, 96 k-points): from 17 s (bands at 6 k-points) to 39 s (bands at 87 k-points) on 16 vCPUs (AMD EPYC), summing to 4.7 min.", "Gaussian-process model of a hybrid's correction to the bands, 3 runs: 2 s each on 4 vCPUs (AMD EPYC), summing to 6 s.", "HSE06+SOC single point with band energies, 2 runs (10 atoms, 15 k-points, light settings): 72 s (bands at 12 k-points) and 96 s (bands at 18 k-points) on 16 vCPUs (AMD EPYC).", "r²SCAN+SOC single point with band energies, 15 runs (10 atoms, 96 k-points): from 32 s to 1.9 min (both of those: bands at 107 k-points) on 16 vCPUs (Intel Xeon), summing to 15 min.", "BoltzTraP2, band interpolation and Boltzmann transport (10 atoms, 9 bands, 2,116 irreducible k-points): 1.8 min on 16 vCPUs (AMD EPYC).", "BoltzTraP2, band interpolation and Boltzmann transport, 2 runs (10 atoms, 9 bands): 74 s (1,241 irreducible k-points) and 74 s (2,116 irreducible k-points) on 4 vCPUs (AMD EPYC).", "BoltzTraP2, band interpolation and search for valleys (10 atoms, 9 bands, 515 irreducible k-points): 23 s on 4 vCPUs (AMD EPYC).", "Together these used 6.8 vCPU-hours."]}}